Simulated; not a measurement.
{"formula": "C10H8Cl2MnN2", "space_group": "Pban", "property": "Bader charges", "method": {"name": "r²SCAN+rVV10, with Bader's analysis of the density", "program": "our DFT code", "known_error": "In our tests on over 100 crystals, our DFT code's and VASP's mean charges of an element differed by 0.01 e in the median, and by about 0.3 e at most, in perchlorates, where our DFT code's match a calculation with all the electrons."}, "notes": ["Sites are numbered by element in the order of the structure's list, and are given only where an element's atoms differ by 0.05 e or more.", "A Bader charge is not an oxidation state: in a salt it's usually smaller, and in an alloy it also counts how the atoms share the space.", "Our own script averages the atoms' charges, and gives any maximum of the density on a bond between two like atoms of a non-metal or metalloid to those atoms.", "The remaining notes are on the crystal's structure and ground state.", "Without a U, the gap in r²SCAN+rVV10 of a compound with moments on an open d shell can be several times too narrow.", "r²SCAN+rVV10 can choose the wrong magnetic order, or give one to a crystal that really has none."], "values": {"mean_charges_e": {"N": -1.35, "H": 0.1, "Mn": 1.45, "C": 0.2, "Cl": -0.75}, "charges_of_unlike_sites_e": {"C1": -0.02, "C2": 0.53, "C3": -0.03}, "mean_basin_volumes_Å3": {"N": 13.3, "H": 5.9, "Mn": 10.8, "C": 10.5, "Cl": 29.5}}, "structure": {"origin_choice": 2, "cell": {"a": 11.564, "b": 11.894, "c": 3.632}, "sites": [["N", "4g", 0.0557, 0.25, 0], ["H", "8m", 0.0468, 0.0844, 0.1616], ["H", "8m", 0.1671, 0.576, 0.1669], ["Mn", "2a", 0.25, 0.25, 0], ["C", "4g", 0.6864, 0.25, 0], ["C", "8m", 0.0043, 0.6573, 0.0869], ["C", "8m", 0.1238, 0.6533, 0.0887], ["Cl", "4j", 0.25, 0.1013, 0.5]], "relaxed_in": "r²SCAN+rVV10", "starting_structure": "a measured one from the Crystallography Open Database"}, "ground_state": {"method": "r²SCAN+rVV10", "program": "our DFT code", "energy_above_hull_meV_per_atom": 186, "magnetic_order": "antiferromagnetic"}, "run_times": {"this_property": ["Our DFT code, r²SCAN+rVV10 single point with Bader charges (92 atoms, 54 k-points, spin-polarised): 95 s on 16 vCPUs (AMD EPYC)."]}}